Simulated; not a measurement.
{"formula": "Sr2TiO4", "space_group": "P2_1/c", "property": "electric field gradients and quadrupole couplings", "method": {"name": "r²SCAN", "program": "dft", "known_error": "In our tests on 74 crystals, 83 quadrupole couplings of various elements lay typically 10% from the measured ones, and within 25% four times in five, though small ones can be far off."}, "notes": ["The gradients are for atoms at rest. Vzz is the tensor's principal value of largest size. A coupling is the size of eQVzz/h, for the isotope's tabulated quadrupole moment Q (Stone, IAEA, INDC(NDS)-0833, 2021). A site's number counts its element's sites in the structure's order.", "The remaining notes are on the crystal's structure and ground state.", "In a wide-gap oxide of Ti, V, Nb, Ta, Mo or W, the gap in r²SCAN is typically 0 to 15% below the measured edge of absorption, by our tests."], "values": {"sites": {"Sr1": {"Vzz_1e21_V_per_m2": 5.38, "asymmetry": 0.68, "isotope": "87Sr", "quadrupole_coupling_size_MHz": 39.6, "highest_NQR_line_MHz": 6.35}, "Sr2": {"Vzz_1e21_V_per_m2": -5.17, "asymmetry": 0.45, "isotope": "87Sr", "quadrupole_coupling_size_MHz": 38.1, "highest_NQR_line_MHz": 6.24}, "Ti": {"Vzz_1e21_V_per_m2": 3.24, "asymmetry": 0.3, "Vzz_axis": "at 85° to its shortest bond (to O)", "isotope": "49Ti", "quadrupole_coupling_size_MHz": 19.3, "highest_NQR_line_MHz": 4.11}, "O1": {"Vzz_1e21_V_per_m2": -1.03, "asymmetry": 0.51, "isotope": "17O", "quadrupole_coupling_size_MHz": 0.637, "highest_NQR_line_MHz": 0.183}, "O2": {"Vzz_1e21_V_per_m2": 1.37, "asymmetry": 0.45, "isotope": "17O", "quadrupole_coupling_size_MHz": 0.849, "highest_NQR_line_MHz": 0.246}, "O3": {"Vzz_1e21_V_per_m2": 0.89, "asymmetry": 0.78, "isotope": "17O", "quadrupole_coupling_size_MHz": 0.551, "highest_NQR_line_MHz": 0.151}, "O4": {"Vzz_1e21_V_per_m2": 1.32, "asymmetry": 0.58, "isotope": "17O", "quadrupole_coupling_size_MHz": 0.817, "highest_NQR_line_MHz": 0.232}}}, "structure": {"cell": {"a": 5.956, "b": 7.296, "c": 11.12, "beta": 116.27}, "sites": [["Sr", "4e", 0.0107, 0.0014, 0.2974], ["Sr", "4e", 0.2877, 0.6541, 0.5668], ["Ti", "4e", 0.3548, 0.2176, 0.5832], ["O", "4e", 0.1425, 0.1651, 0.1366], ["O", "4e", 0.2648, 0.5175, 0.0547], ["O", "4e", 0.2839, 0.1667, 0.9249], ["O", "4e", 0.3147, 0.7443, 0.7991]], "relaxed_in": "r²SCAN", "starting_structure": "a guess, made by putting other elements into another crystal's structure, and relaxing or resizing it with learned potentials"}, "ground_state": {"method": "r²SCAN", "program": "dft", "energy_above_hull_meV_per_atom": 34, "magnetic_order": "none"}, "notes_on_the_results": {"notes": ["The remaining notes are on the crystal's structure and ground state.", "The crystal lies 34 meV per atom above another structure of this formula, a measured one (COD 1517788) in space group I4/mmm."]}, "run_times": {"this_property": ["r²SCAN single point with electric field gradients (28 atoms, 90 k-points): 12 s on 16 vCPUs (AMD EPYC)."]}}